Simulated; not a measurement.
{"formula": "Eu2CuS3", "space_group": "Pnma", "property": "Mössbauer parameters", "of": {"nucleus": "151Eu"}, "method": {"name": "r²SCAN", "program": "dft", "known_error": "In our tests its isomer shifts missed 26 measured ones by 1.3 mm/s on average, of a range of 14."}, "notes": ["The parameters are for atoms at rest. Velocities are for the γ ray of 21.54 keV. The coupling is eQVzz, for the ground level's tabulated quadrupole moment Q of +903 mb (Stone, IAEA, INDC(NDS)-0833, 2021). A site's number counts its element's sites in the structure's order.", "The isomer shift is against EuF₃, from the density at the nucleus by a straight line that is fitted to the measured shifts of 26 sites. It spreads the shifts of Eu(II) about half as widely again as they are measured. For Eu(III) it has held only in oxides and a fluoride. Beside Cl and Br, r²SCAN left that ion partly divalent, and its shift 4 mm/s too low. We haven't compared this nucleus's calculated couplings with measured ones.", "Spin–orbit coupling is left out, which can move the gradients at and beside Eu. In our tests it moved some heavy elements' by next to nothing, and Bi's in Bi₂Se₃ by over half.", "The gradients are those of the magnetic state, whose order, uneven filling of the orbitals or slight distortion can give a site a gradient or an asymmetry that the structure's symmetry forbids.", "In a metal, Eu that is really trivalent or of intermediate valence can come out too nearly divalent, with a shift that is several mm/s too low.", "The remaining notes are on the crystal's structure and ground state.", "r²SCAN can make the volume of a compound of divalent Eu 5% too small.", "r²SCAN can choose the wrong magnetic order in a metal."], "caution": "The crystal's structure or ground state is in some doubt; see the notes after the results.", "values": {"sites": {"Eu1": {"isomer_shift_mm_per_s": -7.2, "quadrupole_coupling_mm_per_s": -6.73, "Vzz_1e21_V_per_m2": -5.36, "asymmetry": 0.38, "Vzz_axis": "at 44° to its shortest bond (to S)"}, "Eu2": {"isomer_shift_mm_per_s": -8.1, "quadrupole_coupling_mm_per_s": -5.97, "Vzz_1e21_V_per_m2": -4.75, "asymmetry": 0.57, "Vzz_axis": "along b"}}, "mean_isomer_shift_mm_per_s": -7.7}, "structure": {"cell": {"a": 11.066, "b": 3.982, "c": 11.505}, "sites": [["Eu", "4c", -0.0083, 0.25, 0.1831], ["Eu", "4c", 0.3188, 0.25, 0.9914], ["Cu", "4c", 0.2451, 0.25, 0.7128], ["S", "4c", 0.0529, 0.25, 0.6337], ["S", "4c", 0.2227, 0.25, 0.3088], ["S", "4c", 0.3779, 0.25, 0.5569]], "relaxed_in": "r²SCAN", "starting_structure": "a calculated one from the Materials Project"}, "ground_state": {"method": "r²SCAN", "program": "dft", "energy_above_hull_meV_per_atom": 0, "magnetic_order": "ferromagnetic"}, "notes_on_the_results": {"notes": ["No hyperfine field is given, since in our tests at Eu and Gd its contact part was 3 to 8 times the whole measured field.", "The remaining notes are on the crystal's structure and ground state.", "The crystal's relaxation moved far from the starting structure.", "r²SCAN puts europium's filled 4f states too high, which often closes a gap, and then makes its magnetic order unreliable. In that functional the crystal's electrons nearly fill whole bands, so the real one may well be a semiconductor."]}, "run_times": {"this_property": ["r²SCAN single point with electric field gradients, 2 runs (24 atoms, spin-polarised): 5.2 min (216 k-points) and 6.4 min (352 k-points) on 16 vCPUs (AMD EPYC)."]}}